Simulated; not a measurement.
{"film": "amorphous Ga–Zn oxide (Ga:Zn = 5:1)", "defect": "one added F", "series": "Added F atoms in amorphous Ga–Zn oxide (Ga:Zn = 5:1), from site to site", "method": "Plane-wave PAW DFT in our DFT code, at the one k-point (¼, ¼, ¼) and at the film's own fixed lattice. r²SCAN found the structures, with the middle of a smooth cutoff at 330 eV in the searches and then at 540 eV. HSE06, DD-PBE0 and HISS are single points at those structures, at 510 eV. DD-PBE0 has 1/ε∞ = 0.309 of exact exchange, by the film's calculated ε∞, and HISS is a double range-separated hybrid. An even number of electrons was relaxed without spin, and then tested for a lower magnetic state in r²SCAN, but not in the hybrids. \"HSE06, relaxed\" is no single point, but has each structure converged again in HSE06. At each charge DFT relaxed starting structures about the site. Where a first round of those gave a form of the wanted sort, with an even number of electrons, a learned potential proposed more. The lowest form of that sort was taken, which needn't be the lowest in the cell. Where hops were searched, it then settled, step by step, into any lower minimum that it reaches with its charge kept, either over less than 0.2 eV or, if that minimum is no hop away, by a way no higher than its lowest hop. The film wasn't annealed about it. Only the ion F⁻ was searched, between the film's atoms or in the place of an O that it pushes out. The first starts lay within about 3.5 Å of the chosen O, and were followed wherever they relaxed to. A formation energy has the Fermi level at the same method's conduction edge, counts F from ½F₂ at rest, and has Kumagai and Oba's correction for a charge's images. The edges are from a 2×2×2 mesh through Γ. Electrons that spread over more than a quarter of the atoms are the band's, and give no value. Atoms' charges and spins, lengths and harmonic wavenumbers are r²SCAN's, the last with all but the defect's own atoms held. A free energy adds the ideal gases, those atoms' modes and an O₂'s spin states, less the chosen O's three modes for each O of the film that those atoms include or replace, and no other change in the film's vibrations or edges. To see whether the glass itself had relaxed, each of r²SCAN's forms was undone and relaxed, which can miss a gain. A form one hop away wasn't, and may include one. It's the end of a hop that was recorded, and others may end lower. In, Ga and Zn count as bonded to O, F or N within 2.65, 2.35 and 2.5 Å, and to Cl within 0.35 more. Two anions are bonded within 2.1 Å, or 2.3 with Cl. A metal's count of O leaves out an added O₂. Its bond to O is broken or made if it passes that length by 0.15 Å on both sides. Coordinates are in Å from the middle of the defect's anions, or from the O that has most of a lone hole, as are a form's distances to the chosen site and to other forms. The film's change leaves out any atom that is added or taken out, with its bonds.", "film's_making": "The film is modelled by 8 cubic, periodic and stoichiometric cells of 174 atoms, with no surface and no hydrogen of their own. A learned potential cooled each from a melt, at 10 K/ps from 1,900 to 700 K, at no pressure. r²SCAN relaxed the cells to zero pressure, though a cube keeps a shear stress of about 1 GPa, and aged them: it put a vacancy (neutral, and +2) or a proton at each O, or a hydride beside each metal atom, relaxed, undid that and relaxed again, and kept any form that was over 0.04 eV lower with no O–O or metal–metal bond. A wider search can still find lower ones. A sputtered or ALD film isn't made so, and its structure may differ.", "known_errors": "At 30 sites of ten such defects in three compositions, r²SCAN's search was repeated with up to twice the starts and other random shakes. Of their 55 forms, 51 kept their energy within 0.05 eV. The other four differed by 0.3 to 0.5 eV (20 to 35% of r²SCAN's mean gap), two each way, so a search can miss a lower form. In cells four times as large, relaxed again in r²SCAN at the lower cutoff and with no new search, 55 formation energies moved by 0.13 eV, and 39 levels by 0.12 (root mean squares; both about 9% of that gap). Those of charged added O, of two holes and of two trapped electrons moved by up to 0.5. At the same structures, 16 r²SCAN levels differed in VASP by 0.04 eV, and 47 formation energies by 0.08 (root mean squares; 3 and 6% of that gap).", "lab_check": "No energy or level of this defect in an amorphous film was compared with a measurement, so those and their trends with composition are unchecked. In crystals, the enthalpies of making ZnF₂ and GaF₃ from their metals' oxides and F₂, with O₂ given off, were compared with measured ones, at 298 K and with r²SCAN's harmonic modes. HSE06's were 2.5% off (0.05 eV for each F; a root mean square), within our bar of 0.2 eV, r²SCAN's and DD-PBE0's 3%, and HISS's 6%. HSE06's gap of amorphous InGaZnO₄ is 21% under measured ones, and DD-PBE0's and HISS's are 8 to 9% over.", "cell": {"atoms": "Ga60 Zn12 O102", "side_Å": 12.78, "film's_density_g/cm³": 5.2}, "site": "cell 4, site 130, an O that was chosen at random, apart from its cell's others", "cell's_gap_eV": {"r²SCAN": 2.16, "HSE06": 3.33, "DD-PBE0": 4.65, "HISS": 4.38, "HSE06, relaxed": 3.34}, "calculated_static_permittivity_in_the_correction": 11.0, "charges": [{"charge": "−1", "starting_structures": "45", "it_is": "a fluoride ion", "its_anions": [{"atom": "F", "its_metals_(and_how_many_O_each_has)": "Ga at 1.95 Å (4 O), Zn at 2.02 Å (4 O)", "Bader_charge_e": -0.8}], "from_the_chosen_site_Å": 5.78, "film's_change": {"furthest_move": "O by 0.37 Å", "bonds_made": "1 Zn–O"}, "atoms_within_3.5_Å_xyz": "F 0.00 0.00 0.00; Ga -0.39 1.71 -0.85; Zn -0.25 -0.61 1.91; O 1.52 1.66 -1.29; O -2.18 1.39 -0.36; O -1.57 -0.39 -2.18; O 1.50 0.08 2.38; O 1.16 -2.39 1.28; Ga 2.46 -1.10 1.33; Ga -2.92 -0.35 -0.76; O -1.47 0.90 2.52; O 0.15 3.14 0.33; O -2.28 -2.15 -0.54; Ga -1.10 -2.21 -2.08; Ga 2.84 0.38 -1.65; O -1.75 -1.83 2.15; O 3.31 -0.39 -0.06; Ga -2.79 1.45 1.39", "its_own_atoms'_wavenumbers_cm⁻¹": [405, 260, 223], "formation_energy_eV": {"r²SCAN": -3.87, "HSE06": -3.87, "DD-PBE0": -4.46, "HISS": -4.42, "HSE06, relaxed": -3.89}, "of_which_the_images'_correction_in_r²SCAN_eV": 0.12, "to_add_for_a_free_energy_eV": {"against": "1 bar of F₂", "100 °C": 0.33, "250 °C": 0.45}}], "note_on_the_runs": "A run of rough relaxations has up to four, with the time of all and the steps of the longest.", "run_times": ["rough r²SCAN relaxations of a search, in our DFT code, 13 runs (174 to 175 atoms): 166 to 1,038 s each on 4 vCPUs (AMD EPYC, Intel Xeon).", "relaxations with a learned potential, and not DFT (175 atoms): 8 s on one shared H100.", "r²SCAN relaxation and single point, in our DFT code (175 atoms): 386 s on 8 vCPUs (Intel Xeon).", "single points in HSE06, DD-PBE0, HISS, with the search for lower states, in our DFT code (175 atoms): 42 s on one H100.", "HSE06 relaxation and single point, in our DFT code (175 atoms): 35 s on one H100.", "r²SCAN force constants by finite differences, in our DFT code, 2 runs (174 to 175 atoms): 325 to 390 s each on 8 vCPUs (AMD EPYC 9755, Intel Xeon).", "the molecule F₂ in each method, with its modes, in our DFT code (2 atoms): 155 s on 8 vCPUs (AMD EPYC).", "rough r²SCAN relaxations of a search, in our DFT code (174 atoms): 8 s on one H200.", "r²SCAN relaxation and single point, in our DFT code (174 atoms): 11 s on one H200.", "single points in HSE06, DD-PBE0, HISS, with the search for lower states, in our DFT code (174 atoms): 35 s on one H200.", "HSE06 relaxation and single point, in our DFT code (174 atoms): 18 s on one H200.", "single points in r²SCAN, HSE06, DD-PBE0, HISS, with the search for lower states, in our DFT code (174 atoms): 113 s on one H200.", "single points in HSE06, with the search for lower states, in our DFT code (174 atoms): 34 s on one H200."]}